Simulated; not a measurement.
{"formula": "GdClF2", "space_group": "Cmcm", "property": "refractive index and optical absorption", "method": {"name": "r²SCAN by independent particles, moved to HSE06's gap, without excitons, local fields, phonons or spin–orbit coupling", "program": "dft", "known_error": "We have no test on magnets, and in our tests on 54 other crystals with direct gaps over 1.2 eV, it missed the refractive index measured below the gap by 3% on average."}, "notes": ["In a magnet one shift for all transitions is crude, and those within an ion's own shell, which colour many such crystals, are missing. r²SCAN misplaces the f levels of Gd, so the transitions from or to them are unreliable.", "The onsets rest on HSE06's gap, which is too narrow in such halides, and leave out excitons, which lower a real edge and so take back part of that error. In our tests on five, that gap lay from 1.5 eV under the measured edge of absorption to 0.3 above it.", "Coordinates of k are in the reciprocal axes of the conventional cell.", "The remaining notes are on the crystal's structure and ground state.", "The gap of a halide in r²SCAN is typically 25 to 35% too narrow, by our tests.", "r²SCAN can choose the wrong magnetic order, or give one to a crystal that really has none."], "caution": "The crystal's structure or ground state is in some doubt; see the notes after the results.", "structure": {"cell": {"a": 3.798, "b": 9.931, "c": 6.955}, "sites": [["Gd", "4c", 0, 0.238, 0.25], ["Cl", "4c", 0, 0.9535, 0.25], ["F", "8f", 0, 0.3199, 0.5668]], "relaxed_in": "r²SCAN", "starting_structure": "a calculated one, made by putting other elements into a structure from the Materials Project or the Crystallography Open Database and relaxing it with the learned potential PET-OMat"}, "values": {"refractive_index_at_long_wavelengths": 1.7, "electronic_permittivity": 2.88, "refractive_index_at_589_nm": 1.71, "refractive_index_at_589_nm_by_polarisation": {"along a": 1.72, "along b": 1.75, "along c": 1.66}, "birefringence_at_long_wavelengths": 0.086, "birefringence_at_589_nm": 0.092, "abbe_number": 72, "onset_of_direct_absorption_at_1_per_μm_eV": 6.62, "onset_above_band_gap_eV": 0.2, "onset_of_direct_absorption_at_10_per_μm_eV": 7.41, "direct_absorption_at_589_nm_per_μm": 0, "efficiency_of_an_ideal_solar_cell_0.5_μm_thick_by_direct_absorption_percent": 0.0}, "ground_state": {"method": "r²SCAN", "program": "dft", "energy_above_hull_meV_per_atom": 0, "magnetic_order": "ferromagnetic", "kind_of_order_is_decided_in_this_method": false}, "notes_on_the_results": {"notes": ["Every transition is moved up by 2.44 eV, which makes the least direct gap 6.55 eV, as in HSE06. The band gap in HSE06 is 6.43 eV, and without phonons nothing is absorbed between the two.", "The transition across r²SCAN's least direct gap, at a point near k = (0.26, 0, 0), is forbidden or nearly so: its Kane energy 2|p|²/m is under 0.01 eV. No transition at that point up to 3.0 eV higher has a mean Kane energy of 1 eV.", "The polarisations' onsets lie close together: their spread, from where one reaches 1 per μm to where all do, is 0.02 eV.", "Up to 14 eV, the mean ε₂, smoothed by 0.1 eV, has peaks of 0.52 at 7.7 eV, 4.8 at 11.0 eV and 3.5 at 13.1 eV.", "The remaining notes are on the crystal's structure and ground state.", "The magnetic order is undecided, since the lowest states are too close to rank with confidence.", "The gap depends on the order: in r²SCAN and on the same k-points, another state, with opposed spins and no net moment, has a gap that is 0.06 eV wider."]}, "run_times": {"this_property": ["HSE06 single point with band energies (8 atoms, 48 k-points, bands at 2 k-points, spin-polarised): 12 s on 16 vCPUs (AMD EPYC 9R45).", "r²SCAN single point with independent-particle optics (8 atoms, 288 k-points, 144-point k-mesh for the optics, 98 bands, k·p interpolation between the k-points, spin-polarised): 65 s on 4 vCPUs (AMD EPYC).", "r²SCAN single point with independent-particle optics (8 atoms, 288 k-points, 1 k-point for the optics, 40 empty bands, spin-polarised): 61 s on 4 vCPUs (AMD EPYC).", "Together these used 12 vCPU-minutes."]}}